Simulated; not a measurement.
{"formula": "LaCeO2Te", "space_group": "I4mm", "property": "magnetic ground state among collinear orders", "method": {"name": "r²SCAN", "program": "dft", "known_error": "On compounds of Ce, Yb and the actinides in our tests, it told rightly whether a magnet has a net moment or is an antiferromagnet in 29 of 41, and gave moments to 30 of 43 that have no magnetic order. Its competing phases and elements may have used any of our builds. Put on one zero, their energies agreed within 0.13 meV per atom in nine of ten, but about one magnetic run in fifty ended in another state."}, "notes": ["The moments are spins alone, and a site's is that within a sphere whose radius is about 0.4 of its atom's shortest bond.", "The values with spin–orbit coupling rest on a further run, with no atom moved and the spins started along c. All the others leave it out. A small change in Ce's spin doesn't show that the coupling matters little.", "r²SCAN leaves the 4f electron of trivalent Ce at the Fermi level, which can make an insulator a metal. A partly filled 4f shell has several states in r²SCAN, and a calculation can end in one that is up to 0.1 eV per atom above the lowest.", "Beside the open 4f shell of trivalent Ce, Eu or Yb, the gap in r²SCAN usually opens at the 4f levels, and was 4 to 8 times too narrow in our tests on five oxides.", "The moment on Ce is the spin alone, without the orbital moment, which opposes the spin and is usually larger."], "caution": "Some of these results are doubtful; see the notes after them.", "structure": {"cell": {"a": 4.105, "c": 13.071}, "sites": [["La", "2a", 0, 0, 0], ["Ce", "2a", 0, 0, 0.3177], ["O", "4b", 0, 0.5, 0.4069], ["Te", "2a", 0, 0, 0.6591]], "relaxed_in": "r²SCAN", "starting_structure": "a calculated one from the Open Quantum Materials Database"}, "values": {"magnetic_order": "ferromagnetic", "kind_of_order_is_decided_in_this_method": false, "net_moment_μB_per_formula_unit": 1.0, "magnetisation_T": 0.11, "site_moments_μB": {"Ce": 0.92}, "with_spin_orbit": {"sizes_of_spin_moments_μB": {"Ce": 0.91}, "net_spin_moment_μB_per_formula_unit": 0.99}, "without_it_on_the_same_k_points": {"sizes_of_spin_moments_μB": {"Ce": 0.92}, "net_spin_moment_μB_per_formula_unit": 1.0}, "list_of_orders_from_another_structure_or_filling": [{"order": "spins opposed in half of the Ce–Ce pairs at 4.10 Å and half at 7.14 Å", "energy_meV_per_magnetic_atom": -62}, {"order": "parallel spins", "energy_meV_per_magnetic_atom": 0}, {"order": "spins opposed in none of the Ce–Ce pairs at 4.10 Å and all at 7.14 Å", "energy_meV_per_magnetic_atom": 0.7}, {"order": "spins opposed in all of the Ce–Ce pairs at 4.10 Å and half at 7.14 Å", "energy_meV_per_magnetic_atom": 5.5}]}, "ground_state": {"method": "r²SCAN", "program": "dft", "energy_above_hull_meV_per_atom": 1}, "notes_on_the_results": {"notes": ["By their coarse meshes of k-points, the list's energies can be several meV off.", "The magnetic order is undecided, since an order that lay near or below parallel spins in rougher runs has no final run on this structure. The values are for the lowest that has one.", "This is the lowest state found from five collinear starts. The list's distances and energies, per Ce, are from rougher runs with fewer k-points, on the structure to which parallel spins first relaxed. With the two compared states relaxed and with the full k-points, the best other state lies 1.9 meV per Ce higher. The list leaves out the state without moments, which lies at +510.", "Parallel spins gain 70 meV per Ce by a distortion that changes the crystal's symmetry, to which an opposed order led. Much of that gain may come from another filling of the f orbitals, and not from the atoms' moves.", "A distortion to a lower symmetry strains the crystal by up to 0.3% and shifts atoms by up to 0.03 Å, which is averaged out in the structure that is given. Before that averaging, Ce has 4 O (1 at 2.33, 2 at 2.36 and 1 at 2.39 Å).", "Another order, which lay 0.7 meV per Ce above parallel spins in the rougher runs, has no final run on this state's structure. So their lead may be smaller.", "The list is from before parallel spins gained 70 meV per Ce, so its differences hold much of that gain, and aren't couplings of the spins."]}}